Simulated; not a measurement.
{"formula": "LiPd2Ge", "space_group": "Fm-3m", "property": "relaxed structure and ground state", "method": {"name": "r²SCAN", "program": "dft", "in_general": "The crystal is relaxed with density functional theory in a plane-wave PAW code, using r²SCAN, a meta-GGA functional, with spin. DFT starts from a learned potential's guess (PET-MAD or PET-OMat) where that lies near the starting structure, and from the starting structure too where the guess goes far. A few collinear magnetic orders are tried wherever a moment survives, and the relaxation keeps the starting symmetry unless such an order lowers it. All this is at 0 K, for perfectly ordered crystals, without zero-point energy, spin–orbit coupling, a Hubbard U or long-range dispersion forces."}, "values": {"volume_Å3_per_atom": 13.67, "density_g_per_cm3": 8.88, "formation_energy_eV_per_atom": -0.584, "cohesive_energy_eV_per_atom": 4.0, "band_gap_eV": 0.0, "magnetic_order": "none"}, "structure": {"cell": {"a": 6.025}, "sites": [["Li", "4a", 0, 0, 0], ["Pd", "8c", 0.25, 0.25, 0.25], ["Ge", "4b", 0.5, 0.5, 0.5]], "relaxed_in": "r²SCAN", "starting_structure": "a calculated one from the Materials Project", "before_relaxation": {"space_group": "Fm-3m", "cell": {"a": 6.024}, "sites": [["Li", "4a", 0, 0, 0], ["Pd", "8c", 0.25, 0.25, 0.25], ["Ge", "4b", 0.5, 0.5, 0.5]]}}, "notes_on_the_results": {"notes": ["Relaxed LiPd₂Ge: space group Fm-3m, 4 atoms in the primitive cell, 13.67 Å³ per atom, 8.88 g/cm³", "Neighbours: Li has 8 Pd at 2.61 Å and 6 Ge at 3.01 Å. Pd has 4 Ge at 2.61 Å, 4 Li at 2.61 Å and 6 Pd at 3.01 Å. Ge has 8 Pd at 2.61 Å and 6 Li at 3.01 Å.", "Formation energy: −0.584 eV per atom, from bcc Li (space group Im-3m), fcc Pd (space group Fm-3m, ferromagnetic in r²SCAN, unlike the real metal; the moments lower it by about 10 meV per atom) and Ge (space group Fd-3m).", "Magnetism: no moments. No lower state came from starting with parallel spins.", "Band gap (r²SCAN): none, so it is a metal. The density of states at the Fermi level, averaged over about 0.1 eV, is 0.41 per eV per atom."]}, "run_times": {"this_calculation": ["r²SCAN single point, 4 runs (4 atoms): from 5 s (6×6×6 k-mesh, spin-polarised) to 7 s (8×8×8 k-mesh, spin-polarised, light settings) on 4 vCPUs (AMD EPYC), summing to 22 s.", "r²SCAN relaxation, 2 runs (4 atoms, 5 steps): 6 s (9×9×9 k-mesh) and 11 s (16×16×16 k-mesh) on 4 vCPUs (AMD EPYC).", "r²SCAN single point with band energies (4 atoms, 9×9×9 k-mesh, bands at 145 k-points): 7 s on 4 vCPUs (AMD EPYC).", "Together these used 3.1 vCPU-minutes."]}}